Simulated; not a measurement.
{"formula": "Ba2EuCl7", "space_group": "P2_1/c", "property": "band gap and magnetic moments under pressure", "method": {"name": "r²SCAN+rVV10, from cells of slightly less and more volume with the shape and atoms relaxed, at 0 K", "program": "dft", "known_error": "In our tests of r²SCAN on nine mostly stiff crystals without moments, the gap's dE/d ln V was on average 1.0 eV from the measured one and its dE/dP 7 meV per GPa, though a soft crystal's error per GPa can be many times that, and those tests say nothing of a magnet's slopes."}, "notes": ["The remaining notes are on the crystal's structure and ground state.", "r²SCAN puts Eu's filled 4f levels too high, which narrows the gap of a compound of divalent Eu or closes it, and its volume can be 5% too small. It also binds trivalent Eu too weakly, by about 0.6 eV for each Eu atom beyond its usual error, in our test against measurement.", "Beside the open 4f shell of trivalent Ce, Eu or Yb, the gap in r²SCAN+rVV10 usually opens at the 4f levels, and was 4 to 8 times too narrow in our tests on five oxides.", "r²SCAN+rVV10 can choose the wrong magnetic order, or give one to a crystal that really has none."], "caution": "Some of these results are doubtful; see the notes after them.", "structure": {"cell": {"a": 6.76, "b": 15.627, "c": 10.562, "beta": 90.84}, "sites": [["Ba", "4e", 0.2344, 0.062, 0.3254], ["Ba", "4e", 0.2332, 0.7217, 0.4483], ["Eu", "4e", 0.2881, 0.1251, 0.7859], ["Cl", "4e", 0.0102, 0.2419, 0.3059], ["Cl", "4e", 0.0106, 0.1036, 0.584], ["Cl", "4e", 0.2094, 0.5455, 0.2861], ["Cl", "4e", 0.2179, 0.1435, 0.0387], ["Cl", "4e", 0.3473, 0.57, 0.6215], ["Cl", "4e", 0.4936, 0.604, 0.9312], ["Cl", "4e", 0.4942, 0.7265, 0.2025]], "relaxed_in": "r²SCAN+rVV10", "starting_structure": "a measured one from the Crystallography Open Database"}, "values": {"gap_slope_with_pressure_meV_per_GPa": 7.2, "gap_slope_with_log_volume_eV": -0.23, "least_direct_gap_slope_with_log_volume_eV": -0.32, "log_moment_slope_with_log_volume": 0.05, "hydrostatic_bulk_modulus_GPa": 32.6}, "ground_state": {"method": "r²SCAN+rVV10", "program": "dft", "energy_above_hull_meV_per_atom": 21, "band_gap_eV": 0.2, "magnetic_order": "ferromagnetic", "kind_of_order_is_decided_in_this_method": false}, "notes_on_the_results": {"notes": ["With 1% less and more volume (steps of 0.01 in ln V), and the shape and atoms relaxed, in the same magnetic order, the pressure changes by +0.33 and −0.32 GPa, which is a bulk modulus of 32.6 GPa. Each 1% of volume changes a by 0.62%, b by 0.14% and c by 0.24%, and the angles too.", "The r²SCAN+rVV10 gap changes by +2 meV when squeezed and by −2 meV when stretched, so dE/d ln V is −0.23 eV and dE/dP is 7.2 meV per GPa.", "The least direct gap changes by +3 meV when squeezed and by −3 meV when stretched, so its dE/d ln V is −0.32 eV and its dE/dP is 9.7 meV per GPa.", "The integral of the spin density's size, which is 0.66 μB per atom, changes by −0.04% when squeezed and by +0.05% when stretched, so d ln m/d ln V is 0.05. The net moment doesn't change.", "A slope of under 1 eV in the volume is within the method's error, so even its sign is unsure.", "The remaining notes are on the crystal's structure and ground state.", "Learned potentials relaxed some other structures of this formula and put them higher, and DFT didn't calculate them, so one may still be lower.", "Its Eu has a moment of about 6 μB, which marks it as trivalent, or nearly so. The real trivalent ion has no moment in its ground state, since its orbital moment, which is left out here, cancels its spin. r²SCAN+rVV10 also puts its one empty majority-spin 4f level at or just above the Fermi level, which closes any real gap or makes it far too narrow.", "The magnetic order is undecided, since the lowest states are too close to rank with confidence.", "The gap depends on the order: in r²SCAN+rVV10 and on the same k-points, another state, with opposed spins and no net moment, has a gap that is 0.07 eV wider."]}, "run_times": {"this_property": ["r²SCAN+rVV10 relaxation in a fixed cell, 7 runs (40 atoms, 36 k-points, spin-polarised): from 89 s (3 steps) to 4.2 min (4 steps) on 16 vCPUs (Intel Xeon), summing to 18 min.", "r²SCAN+rVV10 single point with band energies, 3 runs (40 atoms, 36 k-points, spin-polarised): from 3.0 min to 4.3 min (both of those: bands at 80 k-points) on 16 vCPUs (Intel Xeon), summing to 12 min.", "Together these used 7.9 vCPU-hours."]}}